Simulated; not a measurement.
{"formula": "PtAg14Au", "space_group": "Amm2", "property": "relaxed structure and formation energy", "method": {"name": "r²SCAN", "program": "dft", "known_error": "On alloys and other crystals with few anions or none in our tests, it missed measured formation enthalpies by 0.05 eV per atom and volumes by 1.5% on average. Its competing phases and elements may have used any of our builds. Put on one zero, their energies agreed within 0.13 meV per atom in nine of ten, but about one magnetic run in fifty ended in another state."}, "notes": ["A learned potential took the relaxation's first steps, and DFT finished it. No distortion of lower symmetry was looked for, except any that an order of spins or orbitals brings, so the crystal may be unstable against one.", "The values with spin–orbit coupling rest on a further run, with no atom moved. All the others leave it out.", "The hull is built from a list of measured and predicted phases of these elements, in the same method. Most of those were relaxed by a learned potential and then loosely by DFT, which in a few left the potential's cell as it was.", "In our tests the cohesive energies of 22 transition metals missed by 0.4 eV per atom on average, and a compound carries its elements' errors in proportion.", "The states at the Fermi level are averaged over about 0.1 eV.", "A label such as Ag1 counts that element's sites, in the structure's order.", "The formation energy is relative to fcc Pt, fcc Ag and fcc Au.", "Our list of phases has no other structure of this formula, so none was compared."], "structure": {"cell": {"a": 9.476, "b": 5.769, "c": 10.021}, "sites": [["Pt", "2a", 0, 0, 0], ["Ag", "2b", 0.5, 0, 0.1675], ["Ag", "2b", 0.5, 0, 0.6674], ["Ag", "4c", 0.2491, 0, 0.8347], ["Ag", "4c", 0.2516, 0, 0.3339], ["Ag", "4d", 0, 0.2496, 0.2505], ["Ag", "4e", 0.5, 0.2501, 0.4177], ["Ag", "8f", 0.2483, 0.2486, 0.0838], ["Au", "2a", 0, 0, 0.4996]], "relaxed_in": "r²SCAN", "before_relaxation": {"source": "a calculated one from the Alexandria database", "space_group": "Amm2", "cell": {"a": 9.603, "b": 5.804, "c": 10.193}, "sites": [["Pt", "2a", 0, 0, 0], ["Ag", "2b", 0.5, 0, 0.1698], ["Ag", "2b", 0.5, 0, 0.6699], ["Ag", "4c", 0.2493, 0, 0.836], ["Ag", "4c", 0.252, 0, 0.3348], ["Ag", "4d", 0, 0.2497, 0.2505], ["Ag", "4e", 0.5, 0.2499, 0.4202], ["Ag", "8f", 0.2482, 0.2486, 0.085], ["Au", "2a", 0, 0, 0.4996]]}}, "values": {"formation_energy_eV_per_atom": -0.02, "energy_above_hull_meV_per_atom": 10, "cohesive_energy_eV_per_atom": 3.1, "band_gap_eV": 0.0, "states_at_fermi_level_per_eV_per_atom": 0.3, "unenhanced_sommerfeld_coefficient_mJ_per_K2_per_mol_of_atoms": 0.7, "density_g_per_cm3": 11.53, "volume_Å3_per_atom": 17.12, "magnetic_order": "none", "formation_energy_with_spin_orbit_eV_per_atom": -0.016, "band_gap_with_spin_orbit_eV": 0.0, "states_at_fermi_level_with_spin_orbit_per_eV_per_atom": 0.3, "dimensions_of_bonding": 3, "is_polar": true, "nearest_neighbours_Å": {"Ag–Ag": 2.87, "Ag–Au": 2.88, "Pt–Ag": 2.88}, "neighbours": {"Pt": "10 Ag (6 at 2.88 and 4 at 2.89 Å) and 2 Au at 2.88 Å [anticuboctahedron]", "Ag1, Ag2 and Ag6": "12 Ag at 2.88 to 2.91 Å [anticuboctahedron]", "Ag3": "11 Ag at 2.88 to 2.91 Å and 1 Pt at 2.88 Å [cuboctahedron]", "Ag4": "11 Ag (3 at 2.88, 6 at 2.89 and 2 at 2.91 Å) and 1 Au at 2.91 Å [cuboctahedron]", "Ag5": "8 Ag (1 at 2.88, 5 at 2.89 and 2 at 2.91 Å), 2 Au at 2.88 and 2.90 Å and 2 Pt at 2.89 Å [anticuboctahedron]", "Ag7": "10 Ag at 2.87 to 2.91 Å, 1 Pt at 2.88 Å and 1 Au at 2.89 Å [cuboctahedron]", "Au": "10 Ag at 2.88 to 2.91 Å and 2 Pt at 2.88 Å [anticuboctahedron]"}, "lowest_mixture_of_other_formulas": [{"formula": "PtAg7", "space_group": "Fm-3m", "share_of_atoms": 0.5, "formation_energy_eV_per_atom": -0.026, "structure_is_from": "Alexandria"}, {"formula": "Ag8Au", "space_group": "I4/mmm", "share_of_atoms": 0.45, "formation_energy_eV_per_atom": -0.03, "structure_is_from": "Alexandria"}, {"formula": "Ag3Au", "space_group": "Pm-3m", "share_of_atoms": 0.05, "formation_energy_eV_per_atom": -0.059, "structure_is_from": "the Materials Project"}], "energy_above_that_mixture_meV_per_atom": 10}, "notes_on_the_results": {"notes": ["No lower state came from starting with parallel spins."]}, "run_times": {"relaxation_and_ground_state": ["The learned potential PET-MAD, first guess at the structure, which DFT may not use (16 atoms): 11 s on 4 vCPUs (AMD EPYC).", "r²SCAN single point, 2 runs (16 atoms): 56 s (120 k-points, light settings) and 57 s (32 k-points, spin-polarised) on 4 vCPUs (Intel Xeon).", "r²SCAN single point, 3 runs (16 atoms): from 25 s (120 k-points, spin-polarised, light settings) to 33 s (768 k-points) on 16 vCPUs, summing to 84 s.", "r²SCAN relaxation, 2 runs (16 atoms): 32 s (128 k-points, 5 steps) and 72 s (768 k-points, 4 steps) on 16 vCPUs (Intel Xeon).", "r²SCAN single point with band energies (16 atoms, 180 k-points, bands at 148 k-points): 46 s on 16 vCPUs (Intel Xeon).", "r²SCAN single point with density of states (16 atoms, 75 k-points, 600-point k-mesh for the density of states): 30 s on 16 vCPUs (Intel Xeon).", "r²SCAN+SOC single point with density of states (16 atoms, 75 k-points, 600-point k-mesh for the density of states): 2.2 min on 16 vCPUs (Intel Xeon).", "Together these used 1.9 vCPU-hours."]}}